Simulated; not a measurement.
{"formula": "YZr2Cu6", "space_group": "P6/mmm", "property": "electric field gradients and quadrupole couplings", "method": {"name": "r²SCAN", "program": "dft", "known_error": "In our tests on 74 crystals, 83 quadrupole couplings of various elements lay typically 10% from the measured ones, and within 25% four times in five, though small ones can be far off."}, "notes": ["The gradients are for atoms at rest. Vzz is the tensor's principal value of largest size. A coupling is the size of eQVzz/h, for the isotope's tabulated quadrupole moment Q (Stone, IAEA, INDC(NDS)-0833, 2021)."], "caution": "Some of these results are doubtful; see the notes after them.", "values": {"sites": {"Y": {"Vzz_1e21_V_per_m2": 8.92, "asymmetry": 0.0}, "Zr": {"Vzz_1e21_V_per_m2": 0.7, "asymmetry": 0.0, "isotope": "91Zr", "quadrupole_coupling_size_MHz": 2.97, "highest_NQR_line_MHz": 0.892}, "Cu": {"Vzz_1e21_V_per_m2": 6.54, "asymmetry": 0.35, "Vzz_axis": "along c", "isotope": "63Cu", "quadrupole_coupling_size_MHz": 34.8, "highest_NQR_line_MHz": 17.8}}}, "structure": {"cell": {"a": 7.355, "c": 3.07}, "sites": [["Y", "1a", 0, 0, 0], ["Zr", "2c", "1/3", "2/3", 0], ["Cu", "6k", 0.3369, 0, 0.5]], "relaxed_in": "r²SCAN", "starting_structure": "a calculated one from the Alexandria database"}, "ground_state": {"method": "r²SCAN", "program": "dft", "energy_above_hull_meV_per_atom": 66, "magnetic_order": "none"}, "notes_on_the_results": {"notes": ["By Löwdin's projections, Cu's d orbitals hold 9.70 electrons, and dxy + dx²−y² − (dxz + dyz)/2 − dz² is −0.02, with z along the axis of Vzz. These counts move charge from anions to cations, so they compare only between sites with like neighbours, and to about 0.03 electron. A positive imbalance makes Vzz more positive, but uneven p orbitals, which aren't counted, often outweigh it.", "At Y and Zr, a coarser mesh of k-points may change the gradient by up to a quarter, or by 0.04 × 10²¹ V/m² where it is small."]}, "run_times": {"this_property": ["r²SCAN single point with electric field gradients (9 atoms, 3,267 k-points): 12 s on 16 vCPUs (AMD EPYC).", "r²SCAN single point with electric field gradients (9 atoms, 1,701 k-points): 27 s on 4 vCPUs (AMD EPYC).", "r²SCAN single point (9 atoms, 784 k-points): 20 s on 4 vCPUs (AMD EPYC).", "Together these used 6.3 vCPU-minutes."]}}